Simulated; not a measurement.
{"formula": "TlMnSbCl6", "space_group": "P312", "property": "altermagnetism and spin splitting", "method": {"name": "r²SCAN+U+rVV10 (U = 1.7 eV on Mn)", "program": "dft", "known_error": "Its classing of a given order agreed with a second analysis for all 137 antiferromagnets in our tests, so it is as sure as the calculated order and structure."}, "notes": ["These values belong to the calculated collinear order, which may well not be the real one, and another order would have others.", "The values leave out spin–orbit coupling.", "The remaining notes are on the crystal's structure and ground state.", "In our tests on five chlorides and bromides, the gap in r²SCAN with a U was up to 1.5 eV too narrow.", "With spin–orbit coupling a gap in r²SCAN+U+rVV10 is usually too narrow, so it needn't be nearer the real one than the gap without.", "r²SCAN+U+rVV10 can choose the wrong magnetic order, or give one to a crystal that really has none."], "structure": {"cell": {"a": 6.774, "c": 6.724}, "sites": [["Tl", "1a", 0, 0, 0], ["Mn", "1d", "1/3", "2/3", 0.5], ["Sb", "1f", "2/3", "1/3", 0.5], ["Cl", "6l", 0.0131, 0.3805, 0.7218]], "relaxed_in": "r²SCAN+U+rVV10 (U = 1.7 eV on Mn)", "starting_structure": "a calculated one from the Alexandria database"}, "values": {"is_altermagnet": false, "largest_spin_moment_within_a_sphere_μB": 4.5}, "ground_state": {"method": "r²SCAN+U+rVV10", "program": "dft", "energy_above_hull_meV_per_atom": 52, "magnetic_order": "antiferromagnetic"}, "notes_on_the_results": {"notes": ["In the calculated order, spins are opposed in all of the Mn–Mn pairs at 6.72 Å and in 2/3 at 6.77 Å. The real crystal's pattern can be another.", "It isn't an altermagnet, since a translation takes one spin's atoms to the other's, which makes the two spins' bands the same at every k-point. None of the orders that were searched is one."]}}